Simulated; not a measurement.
{"formula": "IrI2Cl", "space_group": "C2/m", "property": "band gap", "method": {"name": "HSE06, without phonons or spin–orbit coupling, but for the values that name the coupling", "program": "dft", "known_error": "We have no test on such crystals, and in our tests on nine compounds of Pd, Pt or Ir without moments, none an oxide, fluoride or chloride, HSE06 missed the measured gap by 0.3 eV on average, either way."}, "notes": ["In our tests on eight semiconductors of Ru or Ir, HSE06's gaps were 0.3 eV wider than measured on average, and r²SCAN's were the nearer in six.", "HSE06's band edges were sought on its k-mesh, at points where the ground state's bands lie at or near their edges, and where its own levels pointed to a narrower gap. So a place that symmetry doesn't fix is usually taken from those bands, and is only rough.", "The change that spin–orbit coupling makes to the gap is from HSE06 made self-consistent with it.", "Coordinates of k are in the reciprocal axes of the conventional cell."], "values": {"band_gap_eV": 2.28, "gap_type": "indirect", "valence_top_at": "zone-boundary point k = (0.5, 0.5, 0)", "conduction_bottom_at": "near k = (0.06, 1, 0.41)", "least_direct_gap_eV": 2.37, "least_direct_gap_at": "zone-boundary point k = (0, 1, 0.5)", "band_gap_with_spin_orbit_eV": 2.25, "least_direct_gap_with_spin_orbit_eV": 2.34}, "structure": {"cell": {"a": 6.719, "b": 11.167, "c": 6.713, "beta": 108.14}, "sites": [["Ir", "4g", 0, 0.1611, 0], ["I", "8j", 0.2437, 0.3261, 0.2325], ["Cl", "4i", 0.1987, 0, 0.2074]], "relaxed_in": "r²SCAN+rVV10", "starting_structure": "a calculated one, made by putting other elements into a structure from the Materials Project or the Crystallography Open Database and relaxing it with the learned potential PET-OMat"}, "ground_state": {"method": "r²SCAN+rVV10", "program": "dft", "energy_above_hull_meV_per_atom": 18, "band_gap_eV": 1.38, "band_gap_with_spin_orbit_eV": 1.35, "magnetic_order": "none"}, "run_times": {"this_property": ["HSE06 single point with band energies, 2 runs (8 atoms, bands at 3 k-points): 17 s (4×4×4 k-mesh) and 21 s (3×3×3 k-mesh) on 16 vCPUs.", "HSE06+SOC single point with band energies (8 atoms, 3×3×3 k-mesh, bands at 3 k-points): 2.0 min on 16 vCPUs (Intel Xeon).", "Together these used 42 vCPU-minutes."]}}